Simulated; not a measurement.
{"material": "GaN with Li on 12.5% of the cation sites and Ti on 25% of the cation sites, stress-free", "series": ["GaN with n Li on cation sites and 2n Ti on cation sites, in a cell of 48 formula units, stress-free: the number n changes", "GaN with 6 Li on cation sites and 12 X on cation sites, in a cell of 48 formula units, stress-free: the element X changes"], "method": "Plane-wave PAW DFT in our DFT code, with static nuclei, in a neutral periodic cell of 48 formula units, Ga30Ti12Li6N48. Structures were searched with the learned potential PET-MAD, which also proposed the steps, and relaxed on r²SCAN+rVV10's forces at the k-point (¼, ¼, ¼). Values in r²SCAN, PBEsol and LDA are each relaxed again in that functional, on its own lattice, and HSE06's are single points on the r²SCAN+rVV10 structures. Energies, gaps and charges are taken on four k-points that include Γ, after a search for lower electronic states, which also tries spin in the main method, and in the others if the gap is narrow. A gap is between the last filled and the first empty level there, a defect's included. The smooth cutoff is centred at 570 eV, or 510 eV in HSE06. The cell's size and c/a are free, and it keeps its hexagonal or cubic shape. The cations are in one fixed quasi-random arrangement. Coordinations are Hoppe's effective ones, with their weighted bond lengths. The layered structure is the wurtzite's own cell, relaxed with each column's mean buckling held at zero, so it needn't be a minimum. Rock salt and zinc blende have a quasi-random arrangement of their own. Two cells' levels are lined up by the mean electrostatic potential at their N atoms. There is no vibrational, surface or interface energy.", "known_errors": ["The checks against measurements give mean differences, for r²SCAN+rVV10 unless another method is named. Our marks were set beforehand. A value's is in brackets, and changes between compositions or stresses have to be within 50% of their size, with 80% going the right way.", "The lattice constant a, against AlScN and GaScN films: 0.8% off on 13 values (mark 1%); the changes are 31% off; 9 of 9 go the right way. This met our marks.", "The ratio c/a, against AlScN, AlBN, GaScN and ZnMgO films: 0.9% off on 20 values (mark 1.5%); the changes are 33% off; 12 of 12 go the right way. This met our marks.", "The HSE06 gap, against AlScN, AlBN, AlYN and ZnMgO films: 12% off on 13 values (mark 10%); the changes are 39% off; 7 of 8 go the right way. This missed our marks.", "The dopant's share past which rock salt is lower than wurtzite, against where it first appears in films: 33% off on 4 values (mark 25%). This missed our marks. It's 49% against 35 to 40% in AlScN, 37% against 58% in ZnMgO, and 19% against 30% in AlCrN.", "Other dopants weren't checked, nor the effects of vacancies or strain.", "VASP's r²SCAN+rVV10 differs by 1% on 7 energies (of 339 meV per formula unit on average).", "In undoped crystals, on 33 energies (of 350 meV per formula unit on average), the differences from the RPA are 3% for r²SCAN+rVV10, 5% for r²SCAN, 9% for PBEsol, 6% for LDA and 4% for HSE06.", "A doped cell's stress-free phases are searched twice, the second time harder. So a lower form may remain.", "Another quasi-random arrangement of the dopants changed 36 energies between phases by 5% on average, and 27 meV per formula unit at most."], "energy_over_the_wurtzite_phase_meV_per_formula_unit": {"layered hexagonal (held flat)": {"r²SCAN+rVV10": 170.8, "r²SCAN": 181.6, "PBEsol": 154.7, "LDA": 152.4, "HSE06": 180.3, "methods_agree_on_the_sign": "yes"}, "rock salt": {"r²SCAN+rVV10": 355.4, "r²SCAN": 407.3, "PBEsol": 328.0, "LDA": 316.6, "HSE06": 415.2, "methods_agree_on_the_sign": "yes"}, "zinc blende": {"r²SCAN+rVV10": 87.6, "r²SCAN": 87.3, "PBEsol": 81.2, "LDA": 83.0, "HSE06": 95.1, "methods_agree_on_the_sign": "yes"}}, "lowest_of_these": {"r²SCAN+rVV10": "wurtzite", "r²SCAN": "wurtzite", "PBEsol": "wurtzite", "LDA": "wurtzite", "HSE06": "wurtzite"}, "changes": {"from": "GaN, stress-free", "the layered hexagonal (held flat) phase's energy over the wurtzite phase's, in meV per formula unit": {"r²SCAN+rVV10": -319.4, "r²SCAN": -313.8, "PBEsol": -313.4, "LDA": -334.6, "HSE06": -309.4, "methods_agree_on_the_sign": "yes"}, "the rock salt phase's energy over the wurtzite phase's, in meV per formula unit": {"r²SCAN+rVV10": -535.9, "r²SCAN": -539.8, "PBEsol": -532.5, "LDA": -564.0, "HSE06": -539.9, "methods_agree_on_the_sign": "yes"}, "the zinc blende phase's energy over the wurtzite phase's, in meV per formula unit": {"r²SCAN+rVV10": 73.9, "r²SCAN": 73.3, "PBEsol": 69.6, "LDA": 72.2, "HSE06": 76.2, "methods_agree_on_the_sign": "yes"}, "the wurtzite phase's gap, in eV": {"r²SCAN+rVV10": -0.87, "r²SCAN": -0.86, "PBEsol": -0.64, "LDA": -0.9, "HSE06": -0.94, "methods_agree_on_the_sign": "yes"}, "the wurtzite phase's last filled and first empty levels, in eV": {"HSE06": [0.41, -0.53]}}, "phases": {"wurtzite": {"search": "PET-MAD relaxed 51 starts, of which 51 kept this phase, and r²SCAN+rVV10 refined 2.", "r²SCAN+rVV10": {"a_A": 3.23, "c_A": 5.092, "c_over_a": 1.576, "mean_u": 0.3864, "least_and_most_buckling_of_a_column_A": [0.39, 0.67], "volume_per_cation_site_A3": 23.01, "by_element": {"Ga": {"coordination": 3.9, "bond_A": 1.944, "bader_charge_e": 1.66}, "Li": {"coordination": 3.8, "bond_A": 2.052, "bader_charge_e": 0.88}, "Ti": {"coordination": 3.9, "bond_A": 1.923, "bader_charge_e": 2.04}, "N": {"coordination": 3.9, "bond_A": 1.948, "bader_charge_e": -1.66}}}, "r²SCAN": {"a_A": 3.237, "c_A": 5.109}, "PBEsol": {"a_A": 3.233, "c_A": 5.094}, "LDA": {"a_A": 3.204, "c_A": 5.043}, "gap_eV": {"r²SCAN+rVV10": 1.5, "r²SCAN": 1.5, "PBEsol": 1.25, "LDA": 1.23, "HSE06": 2.32}}, "layered hexagonal (held flat)": {"r²SCAN+rVV10": {"a_A": 3.367, "c_A": 4.482, "c_over_a": 1.331, "mean_u": 0.5, "least_and_most_buckling_of_a_column_A": [0.0, 0.0], "volume_per_cation_site_A3": 22.0, "by_element": {"Ga": {"coordination": 4.0, "bond_A": 1.968, "bader_charge_e": 1.7}, "Li": {"coordination": 4.4, "bond_A": 2.099, "bader_charge_e": 0.88}, "Ti": {"coordination": 4.3, "bond_A": 1.971, "bader_charge_e": 2.06}, "N": {"coordination": 4.1, "bond_A": 1.981, "bader_charge_e": -1.69}}}, "r²SCAN": {"a_A": 3.371, "c_A": 4.505}, "PBEsol": {"a_A": 3.37, "c_A": 4.485}, "LDA": {"a_A": 3.341, "c_A": 4.439}, "gap_eV": {"r²SCAN+rVV10": 1.51, "r²SCAN": 1.51, "PBEsol": 1.23, "LDA": 1.21, "HSE06": 2.28}, "last_filled_and_first_empty_levels'_shifts_from_the_wurtzite_phase_eV": {"HSE06": [0.09, 0.06]}}, "rock salt": {"search": "PET-MAD relaxed 51 starts, of which 51 kept this phase, and r²SCAN+rVV10 refined 2.", "r²SCAN+rVV10": {"a_A": 4.226, "volume_per_cation_site_A3": 18.87, "by_element": {"Ga": {"coordination": 5.7, "bond_A": 2.09, "bader_charge_e": 1.74}, "Li": {"coordination": 5.9, "bond_A": 2.193, "bader_charge_e": 0.89}, "Ti": {"coordination": 5.6, "bond_A": 2.061, "bader_charge_e": 2.09}, "N": {"coordination": 5.7, "bond_A": 2.095, "bader_charge_e": -1.72}}}, "r²SCAN": {"a_A": 4.237}, "PBEsol": {"a_A": 4.231}, "LDA": {"a_A": 4.192}, "gap_eV": {"r²SCAN+rVV10": 0.96, "r²SCAN": 1.06, "PBEsol": 0.74, "LDA": 0.67, "HSE06": 1.73}, "last_filled_and_first_empty_levels'_shifts_from_the_wurtzite_phase_eV": {"HSE06": [-0.05, -0.63]}}, "zinc blende": {"search": "PET-MAD relaxed 51 starts, of which 51 kept this phase, and r²SCAN+rVV10 refined 2.", "r²SCAN+rVV10": {"a_A": 4.523, "volume_per_cation_site_A3": 23.13, "by_element": {"Ga": {"coordination": 3.9, "bond_A": 1.944, "bader_charge_e": 1.63}, "Li": {"coordination": 3.7, "bond_A": 2.025, "bader_charge_e": 0.87}, "Ti": {"coordination": 3.9, "bond_A": 1.918, "bader_charge_e": 2.02}, "N": {"coordination": 3.8, "bond_A": 1.947, "bader_charge_e": -1.64}}}, "r²SCAN": {"a_A": 4.533}, "PBEsol": {"a_A": 4.525}, "LDA": {"a_A": 4.483}, "gap_eV": {"r²SCAN+rVV10": 0.83, "r²SCAN": 0.86, "PBEsol": 0.63, "LDA": 0.59, "HSE06": 1.56}, "last_filled_and_first_empty_levels'_shifts_from_the_wurtzite_phase_eV": {"HSE06": [0.54, -0.21]}}}, "r²SCAN+rVV10_structure_of_the_wurtzite_phase": {"cell_A": [[9.691, 0.0, 0.0], [0.0, 11.191, 0.0], [0.0, 0.0, 10.185]], "fractional_positions": {"Ga": "0.0027 0.0055 0.0119; 0.1643 0.2491 0.0025; 0.0004 0.0031 0.4957; 0.1588 0.2465 0.5070; 0.0019 0.1675 0.7484; 0.1647 0.4128 0.7460; 0.0066 0.6772 0.2503; 0.1616 0.9121 0.2472; 0.9968 0.5054 0.4976; 0.9995 0.6685 0.7425; 0.1644 0.9184 0.7453; 0.3291 0.1676 0.2529; 0.5005 0.4165 0.2530; 0.5001 0.2478 0.5066; 0.3320 0.5039 0.0081; 0.4987 0.7431 0.0223; 0.4997 0.9125 0.2494; 0.4987 0.9132 0.7441; 0.8374 0.2490 0.0072; 0.6686 0.1673 0.2539; 0.6699 0.0003 0.5027; 0.8368 0.2461 0.5012; 0.6697 0.1672 0.7484; 0.8337 0.4152 0.7472; 0.6651 0.5018 0.0055; 0.8384 0.9171 0.2507; 0.6679 0.5021 0.4998; 0.8345 0.7478 0.4977; 0.6647 0.6702 0.7481; 0.8368 0.9164 0.7461", "Li": "0.0000 0.1656 0.2561; 0.1685 0.7489 0.5126; 0.3305 0.1681 0.7457; 0.3299 0.6715 0.2486; 0.3379 0.6681 0.7432; 0.6637 0.6673 0.2544", "Ti": "0.1667 0.4134 0.2465; 0.9979 0.4968 0.9956; 0.1743 0.7489 0.9699; 0.3361 0.0037 0.9993; 0.4988 0.2498 0.9993; 0.3299 0.9994 0.5010; 0.4981 0.4165 0.7470; 0.3324 0.5002 0.4960; 0.5025 0.7466 0.4924; 0.6684 0.9986 0.9988; 0.8288 0.4160 0.2495; 0.8314 0.7491 0.0045", "N": "0.9993 0.9977 0.1945; 0.1734 0.2553 0.1907; 0.9978 0.1671 0.4485; 0.1616 0.4157 0.4375; 0.9983 0.0015 0.6916; 0.1597 0.2526 0.6942; 0.9989 0.1681 0.9429; 0.1663 0.4178 0.9427; 0.9979 0.5004 0.1838; 0.1557 0.7560 0.1629; 0.9951 0.6650 0.4370; 0.1697 0.9257 0.4385; 0.9979 0.5008 0.6908; 0.1622 0.7523 0.7439; 0.9913 0.6579 0.9451; 0.1715 0.9299 0.9445; 0.3334 0.0033 0.1880; 0.4998 0.2469 0.1884; 0.3327 0.1705 0.4444; 0.5036 0.4135 0.4445; 0.3335 0.9926 0.6857; 0.5108 0.2562 0.6971; 0.3364 0.1692 0.9539; 0.4979 0.4160 0.9424; 0.3317 0.4870 0.1966; 0.5014 0.7555 0.2024; 0.3434 0.6567 0.4564; 0.5012 0.9231 0.4419; 0.3340 0.4860 0.6847; 0.5124 0.7551 0.6809; 0.3403 0.6637 0.9504; 0.5032 0.9170 0.9426; 0.6681 0.0031 0.1855; 0.8235 0.2571 0.1930; 0.6657 0.1661 0.4437; 0.8307 0.4139 0.4406; 0.6681 0.0015 0.6957; 0.8324 0.2505 0.6948; 0.6680 0.1658 0.9455; 0.8310 0.4151 0.9423; 0.6659 0.4893 0.1917; 0.8381 0.7533 0.1822; 0.6670 0.6648 0.4527; 0.8320 0.9158 0.4416; 0.6674 0.5001 0.6950; 0.8333 0.7506 0.6937; 0.6651 0.6652 0.9435; 0.8351 0.9181 0.9425"}}, "run_times": ["one phase's search with PET-MAD, and its r²SCAN+rVV10 relaxations in our DFT code, 6 runs (96 atoms): 118 to 280 s each on 8 vCPUs (AMD EPYC, AMD EPYC 9755, Intel Xeon).", "one route's r²SCAN+rVV10 relaxations and elastic bands in our DFT code, with starts and steps from PET-MAD (96 atoms): 914 s on 8 vCPUs (AMD EPYC 9755).", "r²SCAN+rVV10 single points in our DFT code, with a search for lower electronic states and Bader charges (96 atoms): 1,188 s on 8 vCPUs (AMD EPYC 9755).", "the phases, bands and saddle relaxed again in r²SCAN, in our DFT code, with steps from PET-MAD (96 atoms): 686 s on 8 vCPUs (AMD EPYC 9755).", "r²SCAN single points in our DFT code, with a search for lower electronic states (96 atoms): 572 s on 8 vCPUs (AMD EPYC 9755).", "the phases, bands and saddle relaxed again in PBEsol, in our DFT code, with steps from PET-MAD (96 atoms): 608 s on 8 vCPUs (AMD EPYC 9755).", "PBEsol single points in our DFT code, with a search for lower electronic states (96 atoms): 217 s on 8 vCPUs (AMD EPYC 9755).", "the phases, bands and saddle relaxed again in LDA, in our DFT code, with steps from PET-MAD (96 atoms): 455 s on 8 vCPUs (AMD EPYC 9755).", "LDA single points in our DFT code, with a search for lower electronic states (96 atoms): 433 s on 8 vCPUs (AMD EPYC 9755).", "HSE06 single points in our DFT code, with a search for lower electronic states (96 atoms): 82 s on one H100."]}